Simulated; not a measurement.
{"formula": "MnPtZn4", "space_group": "P2_1/m", "property": "plasma frequency and Fermi velocity", "method": {"name": "r²SCAN", "program": "The DFT code and BoltzTraP2 26.3.1", "known_error": "In our tests on 28 metals, its plasma frequencies missed the measured ones by 13% in the median and were mostly too high, most of all in the magnets Fe and FeSn, at 1.7 and 2.6 times the measured."}, "notes": ["BoltzTraP2 interpolated the bands from 3488 irreducible k-points. The sums over the Fermi surface are at 300 K, without spin–orbit coupling. The plasma frequency is Drude's, unscreened. All electrons are taken to have one mean free path λ, which isn't calculated. Correlations that make electrons heavier are left out.", "These are the figures of the magnetic order that is given, and can change much with that order.", "The remaining notes are on the crystal's structure and ground state.", "r²SCAN can give a metal moments that are too large, or that the real one lacks, and can choose the wrong order."], "caution": "The crystal's structure or ground state is in some doubt; see the notes after the results.", "structure": {"cell": {"a": 5.33, "b": 4.258, "c": 7.882, "beta": 109.85}, "sites": [["Mn", "2e", 0.1221, 0.25, 0.2416], ["Pt", "2e", 0.6278, 0.25, 0.2554], ["Zn", "2e", 0.0357, 0.25, 0.5839], ["Zn", "2e", 0.2062, 0.25, 0.9153], ["Zn", "2e", 0.5396, 0.25, 0.5845], ["Zn", "2e", 0.6985, 0.25, 0.9169]], "relaxed_in": "r²SCAN", "starting_structure": "a calculated one from the Alexandria database"}, "values": {"plasma_frequency_eV": 3.8, "rms_fermi_velocity_1e5_m_per_s": 5.28, "resistivity_times_mean_free_path_1e-16_ohm_m2": 19.9, "lowest_plasma_frequency_eV": 2.5, "highest_plasma_frequency_eV": 4.84, "resistivity_times_mean_free_path_along_best_axis_1e-16_ohm_m2": 13.3, "resistivity_times_mean_free_path_along_worst_axis_1e-16_ohm_m2": 39.1}, "ground_state": {"method": "r²SCAN", "program": "dft", "energy_above_hull_meV_per_atom": 38, "magnetic_order": "antiferromagnetic"}, "notes_on_the_results": {"notes": ["The plasma frequency is 4.84 eV along b, 3.69 at 6° from c and 2.50 at 6° from the normal to the bc plane, with a root mean square of 3.80. On their own k-mesh, these sums have 0.28 states per eV and atom at the Fermi level.", "The resistivity times λ is 13.3 × 10⁻¹⁶ Ω m² along b, 19.9 at 9° from the normal to the ab plane and 39.1 at 9° from a, with a harmonic mean of 19.9.", "The remaining notes are on the crystal's structure and ground state.", "The crystal's structure is within 0.1 Å of space group Cmcm.", "Started from a learned potential's guess instead, DFT relaxes the crystal into another form, with space group P2_1/m and 14.05 Å³ per atom, which is 19 meV per atom lower, and which the energy above the hull doesn't count."]}, "run_times": {"this_property": ["r²SCAN single point with band energies, 19 runs (24 atoms, 280 k-points, spin-polarised): from 33 s (bands at 72 k-points) to 4.9 min (bands at 320 k-points) on 16 vCPUs, summing to 41 min.", "BoltzTraP2, band interpolation and Boltzmann transport, 4 runs (24 atoms, 18 bands): from 7 s (72 irreducible k-points) to 16 s (1,239 irreducible k-points) on 4 vCPUs (AMD EPYC), summing to 40 s.", "BoltzTraP2, band interpolation and Boltzmann transport (24 atoms, 18 bands, 3,488 irreducible k-points): 30 s on 32 vCPUs (AMD EPYC).", "Together these used 11 vCPU-hours."]}}